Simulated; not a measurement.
{"formula": "HfC", "space_group": "Fm-3m", "property": "the elastic constants, and the bulk, shear and Young's moduli", "method": {"name": "small strains, starting from the crystal as relaxed in BEEF-vdW", "program": "VASP 6.6.1", "run_in": "BEEF-vdW", "as_run": ["VASP strained the relaxed crystal, in BEEF-vdW."], "in_general": "The cell is strained slightly along each independent direction, its atoms are relaxed, and the elastic constants are read from the stresses, in the ground state's own method and magnetic order. The moduli are Hill's means for a dense polycrystal at 0 K. They say how a perfect crystal gives at first, and nothing of when it yields or breaks. Our DFT code, VASP or ABINIT gives the forces and stresses, and our own scripts fit the constants to them. Outside our DFT code they also relax the atoms, and they correct VASP's stress for its cutoff."}, "notes": ["VASP strained the relaxed crystal, in BEEF-vdW."], "structure": {"cell": {"a": 4.654}, "sites": [["Hf", "4a", 0, 0, 0], ["C", "4b", 0.5, 0.5, 0.5]], "relaxed_in": "BEEF-vdW", "starting_structure": "a calculated one from the Materials Project"}, "values": {"bulk_modulus_in_GPa": 241, "shear_modulus_in_GPa": 184, "Young's_modulus_in_GPa": 440}, "notes_on_the_results": {"notes": ["Elastic constants in GPa (atoms relaxed under strains of about 2%): C₁₁ = 517, C₁₂ = 103, C₄₄ = 170.", "A polycrystal, by Hill's mean: bulk modulus 241 GPa, shear modulus 184 GPa, Young's modulus 440 GPa, Poisson's ratio 0.20."]}, "run_times": {"this_calculation": ["The learned potential PET-OMat, finite-difference Hessian to precondition DFT's relaxation, 2 runs (2 atoms): 1 s each on 4 vCPUs (AMD EPYC).", "VASP, BEEF-vdW relaxation in a fixed cell for the elastic constants, 2 runs (2 atoms, 25×25×25 k-mesh, 1 step): 2.0 to 2.1 min each on 16 vCPUs (AMD EPYC).", "Together these used 66 vCPU-minutes."]}}